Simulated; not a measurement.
{"formula": "Rb2AsP2", "space_group": "Fmmm", "property": "band gap", "method": {"name": "HSE06, without phonons or spin–orbit coupling, but for the values that name the coupling", "program": "dft", "known_error": "In our tests on 150 semiconductors to which it gave 1 to 4 eV, HSE06 missed the measured gap by 0.3 eV on average, and was up to about 1 eV too narrow in ionic ones."}, "notes": ["Coordinates of k are in the reciprocal axes of the conventional cell."], "values": {"band_gap_eV": 1.16, "gap_type": "indirect", "valence_top_at": "zone-boundary point k = (0, 1, 0)", "conduction_bottom_at": "zone-boundary point k = (1, 0, 0)", "least_direct_gap_eV": 1.2, "least_direct_gap_at": "zone-boundary point k = (0, 1, 0)", "band_gap_with_spin_orbit_eV": 1.16}, "structure": {"cell": {"a": 9.09, "b": 9.745, "c": 14.566}, "sites": [["Rb", "8f", 0.25, 0.25, 0.25], ["Rb", "8h", 0, 0.2227, 0], ["As", "8i", 0, 0, 0.3453], ["P", "16n", 0.2147, 0, 0.4263]], "relaxed_in": "r²SCAN+rVV10", "starting_structure": "a calculated one from the Open Quantum Materials Database"}, "ground_state": {"method": "r²SCAN+rVV10", "program": "dft", "energy_above_hull_meV_per_atom": 14, "band_gap_eV": 0.83, "magnetic_order": "none"}, "notes_on_the_results": {"notes": ["Spin–orbit coupling doesn't change the gap in r²SCAN on this structure, and so is taken not to change HSE06's."]}, "run_times": {"this_property": ["HSE06 single point with band energies (10 atoms, 45 k-points, bands at 5 k-points): 10 s on 16 vCPUs (AMD EPYC).", "r²SCAN single point, 2 runs (10 atoms): 8 s (32 k-points) and 16 s (128 k-points) on 4 vCPUs (Intel Xeon).", "r²SCAN single point with band energies (10 atoms, 75 k-points, bands at 71 k-points): 9 s on 16 vCPUs (Intel Xeon).", "r²SCAN single point with band energies (10 atoms, 75 k-points, bands at 4 k-points): 5 s on 4 vCPUs (AMD EPYC).", "r²SCAN+SOC single point with band energies (10 atoms, 45 k-points, with a search for the band edges over many further k-points): 10 s on 16 vCPUs (AMD EPYC).", "Together these used 9.7 vCPU-minutes.", "Of these, the runs added for a study of the band edges with spin–orbit coupling (methods run: r²SCAN, r²SCAN+SOC) used 7.0 vCPU-minutes.", "A calculation may also rest on runs that weren't added for it."]}}